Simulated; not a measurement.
{"formula": "MnCrSe4", "space_group": "C2/m", "property": "relaxed structure and formation energy", "method": {"name": "r²SCAN+rVV10", "program": "dft", "known_error": "On layered crystals in our tests, it missed measured formation enthalpies by 0.08 eV per atom and volumes by 1.9% on average. Its competing phases and elements may have used any of our builds. Put on one zero, their energies agreed within 0.13 meV per atom in nine of ten, but about one magnetic run in fifty ended in another state."}, "notes": ["The hull is built from a list of measured and predicted phases of these elements, in the same method. Most of those were relaxed by a learned potential and then loosely by DFT, which in a few left the potential's cell as it was.", "In our tests the cohesive energies of 22 transition metals missed by 0.4 eV per atom on average, and a compound carries its elements' errors in proportion.", "The states at the Fermi level are averaged over about 0.1 eV.", "A label such as Se1 counts that element's sites, in the structure's order.", "Without a U, r²SCAN+rVV10 can turn an insulating sulfide or selenide with moments into a metal, as r²SCAN did GaV₄S₈ in our tests, though most such metals had no gap in HSE06 either.", "r²SCAN+rVV10 can give a metal moments that are too large, or that the real one lacks, and can choose the wrong order."], "structure": {"cell": {"a": 12.881, "b": 3.547, "c": 6.141, "beta": 118.46}, "sites": [["Mn", "2a", 0, 0, 0], ["Cr", "2d", 0, 0.5, 0.5], ["Se", "4i", 0.1246, 0, 0.7933], ["Se", "4i", 0.3761, 0, 0.7118]], "relaxed_in": "r²SCAN+rVV10", "before_relaxation": {"source": "a calculated one from the Alexandria database", "space_group": "C2/m", "cell": {"a": 13.37, "b": 3.529, "c": 6.117, "beta": 116.85}, "sites": [["Mn", "2a", 0, 0, 0], ["Cr", "2d", 0, 0.5, 0.5], ["Se", "4i", 0.1204, 0, 0.7876], ["Se", "4i", 0.3803, 0, 0.7174]]}}, "values": {"formation_energy_eV_per_atom": -0.688, "energy_above_hull_meV_per_atom": 3, "cohesive_energy_eV_per_atom": 3.69, "band_gap_eV": 0.0, "states_at_fermi_level_per_eV_per_atom": 0.32, "unenhanced_sommerfeld_coefficient_mJ_per_K2_per_mol_of_atoms": 0.75, "density_g_per_cm3": 5.69, "volume_Å3_per_atom": 20.55, "magnetic_order": "ferromagnetic", "kind_of_order_is_decided_in_this_method": true, "net_moment_μB_per_formula_unit": 5.29, "dimensions_of_bonding": 2, "is_polar": false, "nearest_neighbours_Å": {"Mn–Se": 2.48, "Cr–Se": 2.49}, "neighbours": {"Mn": "6 Se at 2.48 Å [MnSe₆ octahedron]", "Cr": "6 Se at 2.49 Å [CrSe₆ octahedron]", "Se1": "1 Mn at 2.48 Å and 2 Cr at 2.49 Å", "Se2": "2 Mn at 2.48 Å and 1 Cr at 2.49 Å"}, "shortest_distances_of_other_pairs_Å": {"Mn–Cr": 3.55, "Mn–Mn": 3.55, "Cr–Cr": 3.55}, "lowest_mixture_of_other_formulas": [{"formula": "MnCr2Se4", "space_group": "Fd-3m", "share_of_atoms": 0.583, "formation_energy_eV_per_atom": -0.891, "structure_is_by_analogy": true}, {"formula": "MnSe2", "space_group": "P-3m1", "share_of_atoms": 0.25, "formation_energy_eV_per_atom": -0.685, "structure_is_by_analogy": true}, {"formula": "Se", "share_of_atoms": 0.167}], "energy_above_that_mixture_meV_per_atom": 3}, "notes_on_the_results": {"notes": ["DFT reaches this structure both by itself and after a learned potential has taken the relaxation's first steps. No distortion of lower symmetry was looked for, except any that an order of spins or orbitals brings, so the crystal may be unstable against one.", "Through its 6 Se, Mn shares edges with 2 Mn and 4 Cr. Through its 6 Se, Cr shares edges with 4 Mn and 2 Cr.", "The strongest bonds, judged by their lengths, form layers, and the shortest contact between those is Se–Se at 3.49 Å.", "The formation energy is relative to antiferromagnetic δ-Mn (lower in r²SCAN+rVV10 than its usual form), antiferromagnetic bcc Cr and trigonal Se.", "The MnSe₂ in the mixture lies 50 meV per atom below a measured form, which is in space group Pa-3 (COD 1010097).", "Another structure of this formula, one from Alexandria in space group P2/m, lies 2 meV per atom below the crystal, which counts as a tie, and has nearly the same volume."]}, "run_times": {"relaxation_and_ground_state": ["The learned potential PET-OMat, first guess at the structure, which DFT may not use (6 atoms): 8 s on 4 vCPUs (Intel Xeon).", "r²SCAN+rVV10 single point, 4 runs (6 atoms, spin-polarised): from 9 s (64 k-points) to 14 s (240 k-points, light settings) on 4 vCPUs (Intel Xeon), summing to 46 s.", "r²SCAN+rVV10 single point, 12 runs (spin-polarised, light settings): from 5 s (12 atoms, 144 k-points) to 38 s (24 atoms, 60 k-points) on 16 vCPUs, summing to 3.0 min.", "r²SCAN+rVV10 relaxation, 8 runs (spin-polarised): from 11 s (6 atoms, 288 k-points, 5 steps) to 1.9 min (24 atoms, 192 k-points, 4 steps) on 16 vCPUs, summing to 4.8 min.", "r²SCAN+rVV10 single point with band energies (6 atoms, 768 k-points, bands at 483 k-points, spin-polarised): 31 s on 16 vCPUs (Intel Xeon).", "Together these used 2.3 vCPU-hours."]}}